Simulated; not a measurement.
{"formula": "RaBiO3", "space_group": "C2/m", "property": "spin–orbit splittings at the band edges", "method": {"name": "r²SCAN with spin–orbit coupling", "program": "dft", "known_error": "In our tests on 11 semiconductors with no atom heavier than tellurium, r²SCAN's split-off energies were typically 5% under the measured ones (in Carrier and Wei, arXiv:cond-mat/0403409), while its gaps are usually too narrow, and its spin splittings have had only one test against measurement (Sakano et al., arXiv:1205.3005)."}, "notes": ["The bands, and so the gap, were made self-consistent with spin–orbit coupling, with no atom moved.", "The remaining notes are on the crystal's structure and ground state.", "Nearly all the compounds of Ra from which the hull is built are copies of like elements' compounds, so a missing competing phase is likelier than usual."], "caution": "The crystal's structure or ground state is in some doubt; see the notes after the results.", "values": {"r²SCAN_gap_without_the_coupling_eV": 0.1, "r²SCAN_gap_with_the_coupling_eV": 0.0}, "structure": {"cell": {"a": 10.784, "b": 6.224, "c": 6.249, "beta": 125.35}, "sites": [["Ra", "4i", 0.2497, 0, 0.7484], ["Bi", "2a", 0, 0, 0], ["Bi", "2d", 0, 0.5, 0.5], ["O", "4i", 0.2593, 0, 0.2203], ["O", "8j", 0.0203, 0.2585, 0.2801]], "relaxed_in": "r²SCAN", "starting_structure": "a guess, made by putting other elements into another crystal's structure, with its cell estimated from like compounds, by learned potentials and a fit to DFT's volumes"}, "ground_state": {"method": "r²SCAN", "program": "dft", "energy_above_hull_meV_per_atom": 0, "magnetic_order": "none"}, "notes_on_the_results": {"notes": ["With the coupling any gap is under 0.05 eV in this functional, so there are no band edges to tell of.", "HSE06 with the coupling keeps a gap, of 0.37 eV.", "The remaining notes are on the crystal's structure and ground state.", "In r²SCAN, a gap as narrow as this crystal's is often half the real one, or less."]}, "run_times": {"this_property": ["r²SCAN+SOC single point with band energies (10 atoms, 108 k-points, with a search for the band edges over many further k-points): 3.4 min on 16 vCPUs (Intel Xeon)."]}}